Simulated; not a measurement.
{"formula": "Pd2SnGe", "space_group": "Pmn2_1", "property": "optical response and colour of a metal", "method": {"name": "r²SCAN", "program": "dft", "known_error": "In our tests on 21 metals, its reflectance near 633 nm missed the measured one by 4 percentage points in the median, but by 19 to 28 in copper, TiN and AuAl₂, and in an earlier test by 38 in VN."}, "notes": ["The spectrum is that of independent particles, without local fields or spin–orbit coupling. The free electrons' damping isn't calculated, but taken as 0.1 eV. The transitions between bands are smeared by 0.1 eV, and their lifetimes, which would smooth peaks and dips, are left out.", "A reflectance is a flat surface's at normal incidence, and the colour is that of its mirror reflection in daylight. They and ε are means over polarisations. The film is free-standing and has that mean ε, and the sunlight is AM1.5G. The sphere is far smaller than the wavelength, and a value for a range is a mean over photon energy.", "The lowest plasmon is taken as the first energy at which ε₁ rises through zero with an ε₂ under 2, or under 5 if that zero is sharp. The strongest peak of energy loss can lie far higher. Over 8 eV ε₁ often grazes zero, so the plasmon can be many eV wide, and another zero could have counted. Its energy hasn't been tested against measurement."], "values": {"unscreened_plasma_energy_of_free_electrons_eV": 4.93, "least_unscreened_plasma_energy_over_polarisations_eV": 4.57, "polarisation_of_plasmon_and_onset": "along a", "lowest_plasmon_eV": 15.67, "interband_onset_eV": null, "reflectance_percent": {"450 nm": 59, "550 nm": 60, "633 nm": 59, "650 nm": 59}, "permittivity_at_633_nm": {"ε1": -1.1, "ε2": 26}, "interband_ε2": {"0.5 eV": 39, "0.75 eV": 26, "1 eV": 32, "1.25 eV": 32, "1.5 eV": 28, "2 eV": 26, "3 eV": 13, "5 eV": 8.4}, "plasmonic_quality_−ε1/ε2_at_633_nm": 0.04, "colour_CIELAB": {"L*": 82, "a*": 0, "b*": 1, "C*": 1}, "sunlight_absorbed_by_an_opaque_piece_percent": 39, "daylight_through_a_10_nm_film_percent": 18, "width_of_hyperbolic_range_eV": 0.0, "absorption_of_a_small_sphere_in_water_um2_per_um3": {"400 to 700 nm": 14, "700 to 1350 nm": 4.6}, "mean_interband_ε2_from_800_to_2500_nm": 30}, "structure": {"cell": {"a": 3.636, "b": 6.143, "c": 6.363}, "sites": [["Pd", "2a", 0, 0.2221, 0], ["Pd", "2a", 0, 0.7662, 0.1199], ["Sn", "2a", 0, 0.5554, 0.7302], ["Ge", "2a", 0, 0.0628, 0.3911]], "relaxed_in": "r²SCAN", "starting_structure": "a calculated one from the Open Quantum Materials Database"}, "ground_state": {"method": "r²SCAN", "program": "dft", "energy_above_hull_meV_per_atom": 8, "magnetic_order": "none"}, "notes_on_the_results": {"notes": ["The free electrons' plasma energy is 4.93 eV (5.4 along a, 4.8 along b and 4.6 along c). The plasmon is given for light polarised along a, where the crystal conducts best. With the transitions between bands, the lowest plasmon lies at 15.67 eV, where that polarisation's ε₁ rises through zero and ε₂, with the free electrons' part, is 1.1.", "For light polarised along a, the ε₂ of the transitions between bands is already over 1 at 0.3 eV, the lowest energy that is looked at, so no onset is given. A clear window, in which it stays under 1 just above the plasmon, is looked for only where the plasmon lies under 5 eV.", "At 633 nm, by axis, ε is −5.4 + 27i along a, 0.18 + 28i along b and 1.9 + 24i along c. Depending on the polarisation, it reflects 62% along a, 59% along b and 55% along c, a contrast of 7 points.", "The absorption of a small sphere of it in water has no strong, clear peak between 0.5 and 5 eV, but rises to 63 μm² per μm³ by 5 eV. The sphere's plasmon needs ε₁ near −3.5 and a small ε₂.", "From 0.86 eV to 2.09 eV, ε₁ is negative for one polarisation and positive for another, and that is the widest of several such stretches. But to count as hyperbolic it has to be larger in size than ε₂ in both, and no such range is 0.05 eV wide. Within that stretch it comes nearest at 1.08 eV, where ε is −11 + 40i along a, 11 + 33i along b and −0.60 + 27i along c."]}, "run_times": {"this_property": ["r²SCAN single point with independent-particle optics (8 atoms, 400 k-points, 200-point k-mesh for the optics, 129 bands, k·p interpolation between the k-points): 2.6 min on 4 vCPUs (Intel Xeon)."]}}